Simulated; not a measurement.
{"material": "LaAl₀.₅Sc₀.₅O₃/CaZrO₃ on CaZrO₃(001)", "family": "junctions of perovskite oxides", "design": {"substrate": "CaZrO3", "face": "001", "first": "LaAl0.5Sc0.5O3", "second": "CaZrO3"}, "junction": "LaAl₀.₅Sc₀.₅O₃/CaZrO₃ on CaZrO₃(001)", "structure": "perovskite", "substrate": "CaZrO₃", "face": "(001)", "method": {"program": "dft", "version": "0.2.0 for most permittivities and relaxations of superlattices", "settings": "PAW at 520 eV. Each layer is relaxed in r²SCAN as a strained bulk crystal. Its band edges are those of a dielectric-dependent hybrid, which is PBE0 with its share of exact exchange set once to the inverse of the layer's electronic permittivity in r²SCAN. r²SCAN adds the shifts from a finer k-mesh and from spin–orbit coupling. The potentials at the atoms of an r²SCAN superlattice line up the two layers, whose middles are held while the interfaces relax, and the barriers are the mean of its two interfaces'."}, "check_against_measurements": {"summary": "The barrier for holes was compared with five measured junctions (Schafranek et al., 2011; Treske et al., 2015; Baniecki et al., 2017; Kim et al., 2019; Hoffmann et al., 2026), which are too few for a verdict. Two of the five are photoemission values that their authors think 0.3 and 0.4 eV too small, and two more junctions were left out since laboratories disagree. Its mean error was 0.58 eV in a value, more than the measured values' mean size of 0.34 eV, and 0.43 eV in a change between two junctions, which beats predicting no change (0.73 eV) only through one of the five. Two barriers calculated as 1.1 eV were measured as 0.16 and 0.30 eV, and one calculated as −0.54 eV as 0.15 eV. HSE06, which hadn't been chosen beforehand, did better on the same five, with 0.37 eV in a value and 0.16 eV in a change. The barrier for electrons did worse than predicting no change, with a mean error of 1.2 eV on six junctions, whose values were derived from valence offsets and gaps, or from tunnelling fits that their authors call underestimates (Kim et al., 2017 and 2019; Cho et al., 2021). Alloys and the gaps are unchecked.", "properties": {"barrier for holes": {"bar": "missed, with too few cases, an error in a change of 0.43 eV, against a bar of 0.35 and 0.73 for predicting no change, and an error in a value of 0.58 eV, against a bar of 0.17", "least_change_taken_as_resolved": "0.75 eV"}}, "failed": {"barrier for electrons": "an error in a change of 0.83 eV, against a bar of 0.13 and 0.27 for predicting no change"}}, "warnings": "An alloy is one small ordered cell, the interfaces are undoped, and the atoms don't vibrate. Whether a layer could be grown, or would relax its strain, separate or take another structure, is untested. Each bulk layer keeps a centre of inversion, so a ferroelectric is calculated unpolarised. The superlattice's free planes can polarise. In five junctions with a titanate, barring their moves in the plane changed the r²SCAN line-up by up to 0.05 eV. Relaxed in the DFT code's r²SCAN, eleven alloys' lattice constants lay from 0.1% below to 0.8% above the interpolated ones, so an alloy's strains can be out by that much. Two B cations in equal amounts are in rock-salt order, whose gap may be far from a random alloy's. The layers share an AO plane at one interface and a BO₂ plane at the other, and the barriers are the mean of the two. Those planes leave no charge even where the cations' valences differ, so any electron gas is left out.", "definitions": "The barrier for electrons is the second layer's conduction edge less the first's, and that for holes is the first's valence edge less the second's. Of the four methods, the last is the result, and the only one that the check against measurements speaks of. The substrate only sets the lattice in the plane. Strain is positive under tension, against a lattice that in an alloy is interpolated linearly between calculated ones.", "barriers_from_the_first_layer_into_the_second_eV": {"r²SCAN": {"electrons": -0.663, "holes": 0.472}, "HSE06": {"electrons": -0.639, "holes": 0.467}, "dielectric-dependent hybrid": {"electrons": -0.596, "holes": 0.547}, "that hybrid with spin–orbit coupling": {"electrons": -0.607, "holes": 0.539}}, "calculated_alignment": "staggered (type II)", "layers": [{"material": "LaAl₀.₅Sc₀.₅O₃", "is_an_ordered_model_of_an_alloy": true, "strains_along_the_cell_vectors_in_the_plane_percent": [2.22, 2.22], "principal_strains_in_the_plane_percent": [2.22, 2.22], "strain_along_the_growth_percent": -1.56, "mean_bonds_A": {"Al–O": 1.942, "Sc–O": 2.102}, "mean_B_O_B_angles_degrees": {"in the plane": 158.2, "across the plane": 153.8}, "electronic_permittivity_r2scan": 4.53, "share_of_exact_exchange": 0.221, "orbitals_of_the_edges_r2scan": {"valence": {"O 2p": 0.954, "La 5p": 0.02, "La 5d": 0.018}, "conduction": {"O 2p": 0.029, "Sc 3d": 0.372, "La 5d": 0.066, "La 4f": 0.529}}, "gap_eV": {"r²SCAN": 4.688, "HSE06": 5.731, "dielectric-dependent hybrid": 6.218, "that hybrid with spin–orbit coupling": 6.223}, "structure_before_relaxing_A": {"symbols": ["O", "O", "O", "O", "O", "O", "O", "O", "O", "O", "O", "O", "Al", "Sc", "Sc", "Al", "La", "La", "La", "La"], "cell": [[5.671, 0.0, 0.0], [0.0, 5.671, 0.0], [0.0, 0.0, 7.743448]], "positions": [[1.275975, 1.559525, -0.193588], [4.111475, 1.275975, 0.193588], [1.559525, 4.395025, -0.193588], [4.395025, 4.111475, 0.193588], [0.283548, 0.0, 1.935862], [2.551952, 2.8355, 1.935862], [1.275975, 1.559525, 4.065312], [4.111475, 1.275975, 3.678136], [1.559525, 4.395025, 4.065312], [4.395025, 4.111475, 3.678136], [-0.283548, 0.0, 5.807586], [3.119048, 2.8355, 5.807586], [0.0, 0.0, 0.0], [2.8355, 2.8355, 0.0], [0.0, 0.0, 3.871724], [2.8355, 2.8355, 3.871724], [2.8355, 0.0, 1.935862], [0.0, 2.8355, 1.935862], [2.8355, 0.0, 5.807586], [0.0, 2.8355, 5.807586]]}, "structure_after_relaxing_A": {"symbols": ["O", "O", "O", "O", "O", "O", "O", "O", "O", "O", "O", "O", "Al", "Sc", "Sc", "Al", "La", "La", "La", "La"], "cell": [[5.671, 0.0, 0.0], [0.0, 5.671, 0.0], [0.004824, 0.0, 7.723819]], "positions": [[1.207389, 1.531003, 7.405236], [4.159418, 1.206751, 0.309761], [1.516406, 4.464249, 7.414057], [4.468436, 4.139997, 0.318583], [0.439709, 0.09052, 1.840304], [2.398203, 2.92602, 2.021605], [1.326331, 1.628749, 4.171671], [4.040477, 1.304497, 3.543327], [1.635348, 4.366503, 4.180492], [4.349494, 4.042251, 3.552148], [5.236116, -0.09052, 5.883515], [3.277621, 2.74498, 5.702213], [0.0, 0.0, -0.0], [2.8355, 2.8355, -0.0], [0.002412, 0.0, 3.861909], [2.837912, 2.8355, 3.861909], [2.86664, -0.157539, 1.935451], [-0.028728, 2.677961, 1.926459], [2.809184, 0.157539, 5.788368], [0.033552, 2.993039, 5.79736]]}}, {"material": "CaZrO₃", "is_an_ordered_model_of_an_alloy": false, "strains_along_the_cell_vectors_in_the_plane_percent": [0.0, 0.0], "principal_strains_in_the_plane_percent": [-0.0, -0.0], "strain_along_the_growth_percent": -0.02, "mean_bonds_A": {"Zr–O": 2.099}, "mean_B_O_B_angles_degrees": {"in the plane": 146.1, "across the plane": 144.3}, "electronic_permittivity_r2scan": 4.26, "share_of_exact_exchange": 0.235, "orbitals_of_the_edges_r2scan": {"valence": {"O 2p": 0.99, "Zr 4p": 0.01}, "conduction": {"O 2p": 0.031, "Zr 4d": 0.968}}, "gap_eV": {"r²SCAN": 4.497, "HSE06": 5.56, "dielectric-dependent hybrid": 6.168, "that hybrid with spin–orbit coupling": 6.155}, "structure_before_relaxing_A": {"symbols": ["O", "O", "O", "O", "O", "O", "O", "O", "O", "O", "O", "O", "Zr", "Zr", "Zr", "Zr", "Ca", "Ca", "Ca", "Ca"], "cell": [[5.671, 0.0, 0.0], [0.0, 5.671, 0.0], [0.0, 0.0, 8.02]], "positions": [[1.275975, 1.559525, -0.2005], [4.111475, 1.275975, 0.2005], [1.559525, 4.395025, -0.2005], [4.395025, 4.111475, 0.2005], [0.28355, 0.0, 2.005], [2.55195, 2.8355, 2.005], [1.275975, 1.559525, 4.2105], [4.111475, 1.275975, 3.8095], [1.559525, 4.395025, 4.2105], [4.395025, 4.111475, 3.8095], [-0.28355, 0.0, 6.015], [3.11905, 2.8355, 6.015], [0.0, 0.0, 0.0], [2.8355, 2.8355, 0.0], [0.0, 0.0, 4.01], [2.8355, 2.8355, 4.01], [2.8355, 0.0, 2.005], [0.0, 2.8355, 2.005], [2.8355, 0.0, 6.015], [0.0, 2.8355, 6.015]]}, "structure_after_relaxing_A": {"symbols": ["O", "O", "O", "O", "O", "O", "O", "O", "O", "O", "O", "O", "Zr", "Zr", "Zr", "Zr", "Ca", "Ca", "Ca", "Ca"], "cell": [[5.671, 0.0, 0.0], [0.0, 5.671, 0.0], [0.0, 0.0, 8.018091]], "positions": [[1.128148, 1.7058, 7.564826], [3.963648, 1.1297, 0.453265], [1.707352, 4.5413, 7.564826], [4.542852, 3.9652, 0.453265], [0.603674, 0.229431, 2.004523], [2.231826, 3.064931, 2.004523], [1.128148, 1.7058, 4.46231], [3.963648, 1.1297, 3.555781], [1.707352, 4.5413, 4.46231], [4.542852, 3.9652, 3.555781], [5.067326, -0.229431, 6.013568], [3.439174, 2.606069, 6.013568], [0.0, 0.0, -0.0], [2.8355, 2.8355, -0.0], [0.0, 0.0, 4.009045], [2.8355, 2.8355, 4.009045], [2.89674, -0.261351, 2.004523], [-0.06124, 2.574149, 2.004523], [2.77426, 0.261351, 6.013568], [0.06124, 3.096851, 6.013568]]}}], "superlattice": {"thicknesses_A": {"CaZrO₃": 22.0, "LaAl₀.₅Sc₀.₅O₃": 25.1}, "atoms_held": [1, 3, 6, 8, 11, 14, 17, 20, 23, 26, 29, 31, 34, 36, 39, 42, 45, 48, 51, 53, 56, 59, 63, 66, 70, 73, 76, 79, 82, 85, 89, 92, 95, 98, 102, 105, 108, 111, 115, 118], "structure_before_relaxing_A": {"symbols": ["O", "O", "O", "O", "O", "O", "O", "O", "O", "O", "O", "O", "O", "O", "O", "O", "O", "O", "O", "O", "O", "O", "O", "O", "O", "O", "O", "O", "O", "O", "O", "O", "O", "Zr", "Zr", "Zr", "Zr", "Zr", "Zr", "Zr", "Zr", "Zr", "Zr", "Zr", "Ca", "Ca", "Ca", "Ca", "Ca", "Ca", "Ca", "Ca", "Ca", "Ca", "Ca", "O", "O", "O", "O", "O", "O", "O", "O", "O", "O", "O", "O", "O", "O", "O", "O", "O", "O", "O", "O", "O", "O", "O", "O", "O", "O", "O", "O", "O", "O", "O", "O", "O", "O", "O", "O", "O", "O", "O", "Al", "Al", "Al", "Sc", "Sc", "Sc", "Sc", "Sc", "Sc", "Sc", "Al", "Al", "Al", "La", "La", "La", "La", "La", "La", "La", "La", "La", "La", "La", "La", "La"], "cell": [[5.671, 0.0, 0.0], [0.0, 5.671, 0.0], [0.015678, 0.0, 47.152162]], "positions": [[1.143826, 1.7058, 46.698897], [1.128148, 1.7058, 7.564826], [1.128148, 1.7058, 15.582917], [3.963648, 1.1297, 8.471356], [3.963648, 1.1297, 16.489447], [1.72303, 4.5413, 46.698897], [1.707352, 4.5413, 7.564826], [1.707352, 4.5413, 15.582917], [4.542852, 3.9652, 8.471356], [4.542852, 3.9652, 16.489447], [0.603674, 0.229431, 2.004523], [0.603674, 0.229431, 10.022614], [0.603674, 0.229431, 18.040705], [2.231826, 3.064931, 2.004523], [2.231826, 3.064931, 10.022614], [2.231826, 3.064931, 18.040705], [1.128148, 1.7058, 4.46231], [1.128148, 1.7058, 12.480401], [1.128148, 1.7058, 20.498492], [3.963648, 1.1297, 3.555781], [3.963648, 1.1297, 11.573872], [3.963648, 1.1297, 19.591963], [1.707352, 4.5413, 4.46231], [1.707352, 4.5413, 12.480401], [1.707352, 4.5413, 20.498492], [4.542852, 3.9652, 3.555781], [4.542852, 3.9652, 11.573872], [4.542852, 3.9652, 19.591963], [5.067326, 5.441569, 6.013568], [5.067326, 5.441569, 14.031659], [3.439174, 2.606069, 6.013568], [3.439174, 2.606069, 14.031659], [3.439174, 2.606069, 22.04975], [0.0, 0.0, 0.0], [5.671, 0.0, 8.018091], [5.671, 0.0, 16.036182], [2.8355, 2.8355, 8.018091], [2.8355, 2.8355, 16.036182], [5.671, 0.0, 4.009045], [5.671, 0.0, 12.027136], [5.671, 0.0, 20.045227], [2.8355, 2.8355, 4.009045], [2.8355, 2.8355, 12.027136], [2.8355, 2.8355, 20.045227], [2.89674, 5.409649, 2.004523], [2.89674, 5.409649, 10.022614], [2.89674, 5.409649, 18.040705], [5.60976, 2.574149, 2.004523], [5.60976, 2.574149, 10.022614], [5.60976, 2.574149, 18.040705], [2.77426, 0.261351, 6.013568], [2.77426, 0.261351, 14.031659], [0.06124, 3.096851, 6.013568], [0.06124, 3.096851, 14.031659], [0.06124, 3.096851, 22.04975], [1.203771, 1.531003, 23.662122], [1.208595, 1.531003, 31.385941], [1.213419, 1.531003, 39.10976], [4.160624, 1.206751, 24.290466], [4.165448, 1.206751, 32.014285], [4.170272, 1.206751, 39.738104], [4.159418, 1.206751, 0.309761], [1.512788, 4.464249, 23.670943], [1.517612, 4.464249, 31.394762], [1.522436, 4.464249, 39.118581], [4.469642, 4.139997, 24.299288], [4.474466, 4.139997, 32.023107], [4.47929, 4.139997, 39.746926], [4.468436, 4.139997, 0.318583], [0.440915, 0.09052, 25.821009], [0.445739, 0.09052, 33.544828], [0.450563, 0.09052, 41.268647], [2.399409, 2.92602, 26.00231], [2.404233, 2.92602, 33.726129], [2.409057, 2.92602, 41.449948], [1.327537, 1.628749, 28.152376], [1.332361, 1.628749, 35.876195], [1.337185, 1.628749, 43.600014], [4.041683, 1.304497, 27.524032], [4.046507, 1.304497, 35.247851], [4.051331, 1.304497, 42.97167], [1.636554, 4.366503, 28.161197], [1.641378, 4.366503, 35.885016], [1.646202, 4.366503, 43.608835], [4.3507, 4.042251, 27.532853], [4.355524, 4.042251, 35.256672], [4.360348, 4.042251, 42.980491], [5.232498, 5.58048, 22.140401], [5.237322, 5.58048, 29.86422], [5.242146, 5.58048, 37.588039], [5.24697, 5.58048, 45.311858], [3.278827, 2.74498, 29.682918], [3.283651, 2.74498, 37.406737], [3.288475, 2.74498, 45.130556], [5.672206, 0.0, 23.980705], [5.67703, 0.0, 31.704524], [5.681854, 0.0, 39.428343], [2.836706, 2.8355, 23.980705], [2.84153, 2.8355, 31.704524], [2.846354, 2.8355, 39.428343], [2.8355, 2.8355, 0.0], [5.674618, 0.0, 27.842614], [5.679442, 0.0, 35.566433], [5.684266, 0.0, 43.290252], [2.839118, 2.8355, 27.842614], [2.843942, 2.8355, 35.566433], [2.848766, 2.8355, 43.290252], [2.867846, 5.513461, 25.916156], [2.87267, 5.513461, 33.639975], [2.877494, 5.513461, 41.363794], [5.643478, 2.677961, 25.907164], [5.648302, 2.677961, 33.630983], [5.653126, 2.677961, 41.354802], [2.805566, 0.157539, 22.045254], [2.81039, 0.157539, 29.769073], [2.815214, 0.157539, 37.492892], [2.820038, 0.157539, 45.216711], [0.034758, 2.993039, 29.778065], [0.039582, 2.993039, 37.501884], [0.044406, 2.993039, 45.225703]]}, "structure_after_relaxing_A": {"symbols": ["O", "O", "O", "O", "O", "O", "O", "O", "O", "O", "O", "O", "O", "O", "O", "O", "O", "O", "O", "O", "O", "O", "O", "O", "O", "O", "O", "O", "O", "O", "O", "O", "O", "Zr", "Zr", "Zr", "Zr", "Zr", "Zr", "Zr", "Zr", "Zr", "Zr", "Zr", "Ca", "Ca", "Ca", "Ca", "Ca", "Ca", "Ca", "Ca", "Ca", "Ca", "Ca", "O", "O", "O", "O", "O", "O", "O", "O", "O", "O", "O", "O", "O", "O", "O", "O", "O", "O", "O", "O", "O", "O", "O", "O", "O", "O", "O", "O", "O", "O", "O", "O", "O", "O", "O", "O", "O", "O", "O", "Al", "Al", "Al", "Sc", "Sc", "Sc", "Sc", "Sc", "Sc", "Sc", "Al", "Al", "Al", "La", "La", "La", "La", "La", "La", "La", "La", "La", "La", "La", "La", "La"], "cell": [[5.671, 0.0, 0.0], [0.0, 5.671, 0.0], [0.015678, 0.0, 47.152162]], "positions": [[1.183983, 1.632323, 46.737343], [1.128148, 1.7058, 7.564826], [1.129131, 1.706569, 15.57277], [3.963648, 1.1297, 8.471356], [3.965746, 1.137618, 16.500005], [1.681938, 4.486905, 46.75204], [1.707352, 4.5413, 7.564826], [1.706461, 4.546236, 15.584647], [4.542852, 3.9652, 8.471356], [4.540831, 3.97053, 16.485879], [0.626523, 0.248817, 2.070896], [0.603674, 0.229431, 10.022614], [0.599925, 0.252578, 18.040289], [2.226926, 3.076498, 2.05333], [2.231826, 3.064931, 10.022614], [2.216256, 3.062955, 18.018885], [1.127608, 1.704605, 4.502647], [1.128148, 1.7058, 12.480401], [1.107669, 1.736319, 20.506071], [3.967918, 1.134601, 3.56489], [3.963648, 1.1297, 11.573872], [3.938352, 1.108182, 19.636726], [1.694318, 4.538438, 4.502017], [1.707352, 4.5413, 12.480401], [1.752907, 4.592206, 20.414181], [4.538071, 3.979443, 3.569369], [4.542852, 3.9652, 11.573872], [4.526907, 3.989768, 19.572711], [5.046611, 5.438477, 6.034026], [5.067326, 5.441569, 14.031659], [3.44921, 2.601556, 6.028771], [3.439174, 2.606069, 14.031659], [3.379669, 2.699647, 21.997925], [0.000171, -0.035883, 0.136109], [5.671, 0.0, 8.018091], [5.670329, 0.00552, 16.035138], [2.8355, 2.8355, 8.018091], [2.835249, 2.837174, 16.025825], [5.663465, 0.006294, 4.06034], [5.671, 0.0, 12.027136], [5.673639, -0.001865, 20.046615], [2.82823, 2.838506, 4.01679], [2.8355, 2.8355, 12.027136], [2.821183, 2.828516, 20.014131], [2.894316, 5.39284, 2.031868], [2.89674, 5.409649, 10.022614], [2.891356, 5.40307, 18.041643], [5.621065, 2.585887, 2.050175], [5.60976, 2.574149, 10.022614], [5.607281, 2.584419, 18.032767], [2.765, 0.272436, 6.029264], [2.77426, 0.261351, 14.031659], [0.060061, 3.100324, 6.033131], [0.06124, 3.096851, 14.031659], [0.02389, 3.041614, 22.226825], [1.198203, 1.523381, 23.667513], [1.208595, 1.531003, 31.385941], [1.220053, 1.52613, 39.100053], [4.147128, 1.177413, 24.297848], [4.165448, 1.206751, 32.014285], [4.17799, 1.213571, 39.724445], [3.944062, 1.066714, 0.401581], [1.519147, 4.465728, 23.694438], [1.517612, 4.464249, 31.394762], [1.518249, 4.457755, 39.108417], [4.459508, 4.147107, 24.314784], [4.474466, 4.139997, 32.023107], [4.472605, 4.147328, 39.732949], [4.586928, 3.900234, 0.418255], [0.439028, 0.086244, 25.829187], [0.445739, 0.09052, 33.544828], [0.455091, 0.083168, 41.236335], [2.405056, 2.914542, 26.011969], [2.404233, 2.92602, 33.726129], [2.406046, 2.922649, 41.431152], [1.338424, 1.618416, 28.158953], [1.332361, 1.628749, 35.876195], [1.352555, 1.612241, 43.564621], [4.051568, 1.304502, 27.53516], [4.046507, 1.304497, 35.247851], [4.076224, 1.323903, 42.930078], [1.640157, 4.359176, 28.16756], [1.641378, 4.366503, 35.885016], [1.636244, 4.354442, 43.576], [4.353759, 4.037502, 27.540426], [4.355524, 4.042251, 35.256672], [4.348323, 4.053124, 42.932125], [5.220349, 5.500483, 22.08745], [5.238697, 5.57808, 29.867733], [5.242146, 5.58048, 37.588039], [5.19254, 5.542507, 45.23159], [3.281347, 2.742893, 29.68876], [3.283651, 2.74498, 37.406737], [3.325417, 2.719351, 45.130803], [5.672008, -0.010492, 23.98269], [5.67703, 0.0, 31.704524], [5.682596, 0.000316, 39.410823], [2.828197, 2.839838, 23.999077], [2.84153, 2.8355, 31.704524], [2.846606, 2.835956, 39.418471], [2.828969, 2.814588, 0.090113], [5.678641, -0.004719, 27.846325], [5.679442, 0.0, 35.566433], [5.687475, -0.005374, 43.228014], [2.843805, 2.829404, 27.850927], [2.843942, 2.8355, 35.566433], [2.859083, 2.843687, 43.272667], [2.868978, 5.507089, 25.945371], [2.87267, 5.513461, 33.639975], [2.881577, 5.517157, 41.338182], [5.64296, 2.66831, 25.894336], [5.648302, 2.677961, 33.630983], [5.657838, 2.683786, 41.325156], [2.803614, 0.182919, 22.182297], [2.813615, 0.154872, 29.774948], [2.815214, 0.157539, 37.492892], [2.813478, 0.204705, 45.167046], [0.036319, 2.989066, 29.773792], [0.039582, 2.993039, 37.501884], [0.04494, 2.993943, 45.160347]]}}, "run_times": ["r²SCAN relaxation of a strained layer in the DFT code, 4 runs (20 atoms): 23 to 65 s each on 16 vCPUs (AMD EPYC, Intel Xeon).", "r²SCAN bands and permittivity of a strained layer in the DFT code, 2 runs (20 atoms): 131 s each on 16 vCPUs (Intel Xeon).", "r²SCAN, HSE06, dielectric-dependent hybrid and spin–orbit levels of a strained layer in the DFT code, 2 runs (20 atoms): 105 to 179 s each on 16 vCPUs (AMD EPYC, Intel Xeon).", "r²SCAN relaxation of the superlattice (120 atoms): 268 s on 16 vCPUs (Intel Xeon)."]}